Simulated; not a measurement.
{"formula": "Y2Fe4Co13", "space_group": "R3m", "property": "orbital make-up of the electronic states", "method": {"name": "r²SCAN, with Löwdin's projections of the states", "program": "our DFT code", "known_error": "In our tests on 61 crystals, our DFT code and VASP agreed within 0.05 eV on a centre and 1 point on a share nine times in ten, but another choice of orbitals often changes a share by 10 to 60% of itself, and typically moves a centre by 0.1 eV, or by 0.3 for an early metal's d and 0.7 for a metal's p."}, "notes": ["Our DFT code projects the states on free atoms' orbitals, made orthogonal by Löwdin's method, and our own script averages over energy, so counts and shares are approximate.", "A shell's centre is the mean energy of the middle 80% of its filled states, over all its element's atoms, and its marks are the means around their 10% and 90% points. Its count includes its share of the bonds, so a formally empty shell has one too.", "Energies are from the Fermi level, and states are counted down to −12 eV, or −17 for Y 4d. A shell may have gaps between its marks, so its centre is a mean and needn't be a level. Weight in a distant band can pull a mark far out, and the centre too.", "Densities of states are of both spins, and are converged to about 5%, except beside narrow peaks and in dips. Those at the Fermi level are averaged over about 0.1 eV, so beside a steep edge they take in its tail.", "The rest of the states lies in shells that aren't named, such as most elements' outer s, or in no orbital, as between the atoms. Most metals' empty p shells aren't projected on, so their neighbours' counts and shares take in part of that weight.", "The d shell of Y is wide enough to take in part of the neighbours' states, so its weight in the filled states and at the Fermi level can be too high.", "The remaining notes are on the crystal's structure and ground state.", "r²SCAN puts the magnetic metals Cr, Fe and Co too low in energy beside many of their compounds, so one that has been made can seem unstable, most of all where that element is among its competing phases.", "r²SCAN can give a metal moments that are too large, or that the real one lacks, and can choose the wrong order."], "values": {"filled_shells": {"Y 4d": {"electrons_per_atom": 2.4, "centre_eV": -2.66, "lower_mark_eV": -5.3, "upper_mark_eV": -0.6}, "Fe 3d": {"electrons_per_atom": 6.7, "centre_eV": -3.08, "lower_mark_eV": -5.1, "upper_mark_eV": -1.3}, "Co 3d": {"electrons_per_atom": 7.8, "centre_eV": -2.75, "lower_mark_eV": -4.6, "upper_mark_eV": -1.0}}, "states_at_the_fermi_level_per_eV_per_atom": 0.76, "mean_states_per_eV_per_atom_in_ranges_from_the_fermi_level": {"−1.5 to 0 eV": 0.85, "−0.3 to 0 eV": 0.6, "0 to 0.3 eV": 0.86, "0 to 1.5 eV": 1.02}, "shares_at_the_fermi_level_percent": {"Co 3d": 70, "Fe 3d": 10, "Y 4d": 6, "the rest": 13}, "states_at_the_fermi_level_per_eV_per_atom_of_its_element": {"Y 4d": 0.47, "Fe 3d": 0.37, "Co 3d": 0.78}}, "structure": {"cell": {"a": 8.32, "c": 12.248}, "sites": [["Y", "3a", 0, 0, 0], ["Y", "3a", 0, 0, 0.3177], ["Fe", "3a", 0, 0, 0.5679], ["Fe", "9b", 0.1701, 0.8299, 0.4939], ["Co", "3a", 0, 0, 0.7559], ["Co", "9b", 0.1675, 0.8325, 0.1491], ["Co", "9b", 0.1689, 0.8311, 0.8338], ["Co", "18c", -0.0012, 0.2889, 0.6599]], "relaxed_in": "r²SCAN", "starting_structure": "a guess, made by putting other elements into another crystal's structure, and relaxing or resizing it with learned potentials"}, "ground_state": {"method": "r²SCAN", "program": "our DFT code", "energy_above_hull_meV_per_atom": 62, "magnetic_order": "ferromagnetic"}, "notes_on_the_results": {"notes": ["Within 1.5 eV of the Fermi level the density of states, per eV and atom and averaged over about 0.1 eV, is highest (1.62) at the lower end of that range. Within 1.5 eV of the Fermi level it is lowest (0.53) at −0.20 eV."]}, "run_times": {"this_property": ["Our DFT code, r²SCAN single point with density of states (19 atoms, 6×6×6 k-mesh, 11×11×11 k-mesh for the density of states, spin-polarised): 7.9 min on 16 vCPUs (Intel Xeon)."]}}